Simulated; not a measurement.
{"step": "CNH* → CN* + H*", "face": "Ru(10-15)", "about": "Part of a network of reactions for the thermal atomic layer deposition of Ru on itself. The slab was cut from the crystal at rev-vdW-DF2's lattice (a = 2.711, c = 4.276 Å), and is 7.2 Å thick, with its lowest 50% of atoms held. It has narrow (0001) terraces, between steps of both close-packed sorts. In rev-vdW-DF2's tests of this slab with Cl, CO and an adatom, a finer k-mesh than the energies' moved an energy of adsorption by up to 0.01 eV (0.6%), a wider cell (where the site was the same) by 0.01 eV (0.6%), and more held layers by 0.13 eV (7.0%), where the percentages are of those energies' mean size.", "method": "Plane-wave PAW DFT in our DFT code. rev-vdW-DF2 made the structures and vibrations, from starts that learned potentials proposed, and r²SCAN+rVV10, optB88-vdW and RPBE are single points on those structures. optB88-vdW is close kin to rev-vdW-DF2, so their agreement shows little, and RPBE has no dispersion, so it binds large fragments too weakly. A star marks what is adsorbed. Each fragment is alone in its cell on a clean face, where a film that grows is crowded and rough. Energies are electronic, with no zero-point energy unless they say so. The slab is Ru80, with its lowest 40 atoms held, in a cell of 1.35 nm² by 22.5 Å, with a dipole correction. Its k-mesh is 2×2 shifted for structures and 3×3 for energies, which are extrapolated from a Gaussian smearing of 0.2 eV. Each energy had a search for lower electronic states. rev-vdW-DF2's also tested for a magnet, and the other methods have spin only where it found one. Wavenumbers are with the slab held still, so by the reduced mass the stretch of a bond to one of its atoms is too low, by up to about half where that atom is much the lighter. Reactants and products are each at their lowest found, and apart, from runs that aren't among those timed here. Atoms count as bonded within 1.22 times the sum of their covalent radii plus 0.1 Å, and hollows of different stacking aren't told apart.", "search": "The learned potential PET-MAD began 18 scans and 40 guesses with the bonds half made, and refined the lowest, which it also tried at 24 other places. Another learned potential climbed from 32 copies of the lowest tops. DFT tried 1 of the lowest paths, and a lower one may exist. Moves between sites and conformers are taken to be faster than the step. One calculator jumped between all these structures, which is the likely cause of any warning on its trajectory's energy.", "known_errors": ["Against 15 barriers of small molecules on Ru, Rh, Ir and NiAl, derived from measurements (three are those of functionals that match molecular beams, one of them RPBE), the mean absolute error was 0.41 eV (46% of the mean size) in rev-vdW-DF2, 0.50 (55%) in r²SCAN+rVV10, 0.35 (39%) in optB88-vdW and 0.16 (18%) in RPBE. On average rev-vdW-DF2 put the 7 from the gas 0.56 eV (77%) too low, the 5 splittings on the surface 0.29 eV (31%) too low and the 3 recombinations 0.28 eV (22%) too high. In rev-vdW-DF2, 29 differences between them of over 0.2 eV (0.87 on average) were 58% off, and 86% had the right sign. So rev-vdW-DF2 missed our pass mark (0.2 eV and 25%, with differences under 50% off and 85% right in sign). RPBE met it. Trends between faces are barely tested. No measured case had a halogen, a precursor or a large ligand, or was on Mo or a silicide.", "A random 162 steps were searched again on PET-MAD alone, about three times as hard and from another seed. In rev-vdW-DF2 its top was over 0.1 eV lower (about 14% of a typical barrier) in 24, and that much higher in 11. Only 10 of the lower ones were converged saddles that lead to the products, and those were at most 0.5 eV lower.", "As a test of the program alone, VASP made r²SCAN+rVV10 single points on the same structures for 1099 steps of smaller fragments without spin. Its barriers differed from our DFT code's by a mean 0.004 eV (0.6% of their mean size), and by at most 0.03."], "outcome": "The top is a saddle that was converged on DFT's forces, with a negative curvature along its mode. DFT relaxations from its two sides gave the structures before and after it. Those could stop at 0.05 eV/Å, so either may be a shelf and no true minimum.", "top_above_the_reactants_eV": {"rev-vdW-DF2": 1.12, "r²SCAN+rVV10": 1.15, "optB88-vdW": 1.14, "RPBE": 1.14, "range": "0.03 eV, 3% of their mean size (0.03 eV without RPBE)"}, "reaction_energy_eV": {"rev-vdW-DF2": -0.19, "r²SCAN+rVV10": -0.26, "optB88-vdW": -0.19, "RPBE": -0.19, "range": "0.07 eV, 34% of their mean size (0.07 eV without RPBE)", "signs": "agree"}, "rates": {"about": "By transition-state theory, at kT/h over the highest in free energy of the top and the two sides, with no tunnelling, diffusion or count of equivalent paths. Where two fragments meet, a constant is per site, and is to be multiplied by both coverages. The adsorbate's atoms vibrate harmonically on a rigid slab, with imaginary modes and those under 50 cm⁻¹ raised to that, which understates the entropy of what is loosely bound.", "°C": [200, 300, 400], "forward": {"rev-vdW-DF2_zero_point_change_to_the_top_eV": -0.17, "rev-vdW-DF2_prefactor_over_the_top_at_300_°C_per_s": "1.2e+13", "log10_rate_constant_per_s": {"rev-vdW-DF2": [2.9, 4.8, 6.1], "r²SCAN+rVV10": [2.6, 4.5, 5.8], "optB88-vdW": [2.7, 4.6, 5.9], "RPBE": [2.7, 4.5, 5.9], "range": [0.3, 0.3, 0.3], "range_without_RPBE": [0.3, 0.3, 0.3]}}, "backward": {"rev-vdW-DF2_zero_point_change_to_the_top_eV": -0.02, "rev-vdW-DF2_prefactor_over_the_top_at_300_°C_per_s": "7.1e+12", "log10_rate_constant_per_s": {"rev-vdW-DF2": [-0.9, 1.5, 3.2], "r²SCAN+rVV10": [-2.0, 0.7, 2.5], "optB88-vdW": [-1.1, 1.4, 3.1], "RPBE": [-1.2, 1.3, 3.0], "range": [1.1, 0.8, 0.7], "range_without_RPBE": [1.1, 0.8, 0.7]}}}, "in_rev-vdW-DF2": {"apart": {"CNH*": "C to 3 Ru; N to 2 Ru", "CN*": "C to 3 Ru; N to 2 Ru", "H*": "H to 2 Ru"}, "along_the_path": {"before": {"eV_against_the_top_on_the_structures_mesh": -1.11, "parting_N2–H3_Å": 1.03, "bonded": "C to 3 Ru; N to 2 Ru"}, "top": {"eV_against_the_top_on_the_structures_mesh": 0.0, "parting_N2–H3_Å": 1.46, "bonded": "C to 3 Ru; N to 2 Ru; H to 1 Ru"}, "after": {"eV_against_the_top_on_the_structures_mesh": -1.24, "parting_N2–H3_Å": 3.0, "bonded": "C to 3 Ru; N to 2 Ru; H to 2 Ru"}}, "at_the_top": {"bonds_to_the_slab_Å": {"C1–Ru(s)": [2.06, 2.07, 2.07], "N2–Ru(s)": [2.06, 2.2], "H3–Ru(s)": [1.71]}, "own_bonds_Å": {"C1–N2": 1.34}, "bader_charge_e": -0.87, "bader_charges_e": {"C1": 0.04, "N2": -0.98, "H3": 0.07}, "work_function_eV": {"clean": 4.87, "with_it": 4.95}, "d_band_centre_of_the_bonded_atoms_when_clean_eV": -1.45, "largest_move_of_a_slab_atom_Å": 0.14, "wavenumbers_cm-1": "1204i 292 334 377 403 470 715 1137 1595", "structure_Å": "C1 0.00 0.00 -0.04; N2 1.08 0.05 0.74; H3 1.27 1.42 1.23; Ru(s) 0.08 1.45 -1.51; Ru(s) 0.39 -1.38 -1.51; Ru(s) -1.97 -0.21 -0.63; Ru(s) 2.34 1.66 -0.08; Ru(s) 2.61 -1.06 -0.09"}}, "run_times": ["a search for a fragment's poses with the learned potential PET-MAD (83 atoms): 266 s on 16 vCPUs (Intel Xeon).", "a search for a step's saddles with the learned potential PET-MAD (83 atoms): 383 s on 16 vCPUs (Intel Xeon).", "rev-vdW-DF2 search for a saddle and its ends in our DFT code, with the learned potential PET-MAD choosing the steps (83 atoms): 972 s on 16 vCPUs (Intel Xeon).", "rev-vdW-DF2 relaxation of a slab in our DFT code (80 atoms): 45 s on 16 vCPUs (AMD EPYC).", "rev-vdW-DF2 single point on a slab in our DFT code, with a search for lower electronic states, 3 runs (80 to 83 atoms): 29 to 503 s each on 16 vCPUs (AMD EPYC).", "r²SCAN+rVV10 single point on a slab in our DFT code, with a search for lower electronic states, 2 runs (80 to 83 atoms): 156 to 263 s each on 16 vCPUs (AMD EPYC, Intel Xeon).", "optB88-vdW single point on a slab in our DFT code, with a search for lower electronic states, 2 runs (80 to 83 atoms): 54 to 62 s each on 16 vCPUs (AMD EPYC).", "RPBE single point on a slab in our DFT code, with a search for lower electronic states, 2 runs (80 to 83 atoms): 37 to 48 s each on 16 vCPUs (AMD EPYC).", "searches for saddles and their ends with a learned potential, and not DFT (83 atoms): 17 s on one shared H100.", "rev-vdW-DF2 force constants of an adsorbate by finite differences in our DFT code (83 atoms): 406 s on 16 vCPUs (Intel Xeon)."]}